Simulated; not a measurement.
{"formula": "CuMnSeS", "space_group": "R3m", "property": "relaxed structure and formation energy", "method": {"name": "r²SCAN", "program": "dft", "known_error": "On magnetic metals in our tests, it missed measured formation enthalpies by 0.08 eV per atom and volumes by 2% on average. Its competing phases and elements may have used any of our builds. Put on one zero, their energies agreed within 0.13 meV per atom in nine of ten, but about one magnetic run in fifty ended in another state."}, "notes": ["A learned potential took the relaxation's first steps, and DFT finished it. No distortion of lower symmetry was looked for, except any that an order of spins or orbitals brings, so the crystal may be unstable against one.", "The hull is built from a list of measured and predicted phases of these elements, in the same method. Most of those were relaxed by a learned potential and then loosely by DFT, which in a few left the potential's cell as it was.", "In our tests the cohesive energies of 22 transition metals missed by 0.4 eV per atom on average, and a compound carries its elements' errors in proportion.", "The states at the Fermi level are averaged over about 0.1 eV.", "Our list of phases has no other structure of this formula, so none was compared.", "Without a U, r²SCAN can turn an insulating sulfide or selenide with moments into a metal, as r²SCAN did GaV₄S₈ in our tests, though most such metals had no gap in HSE06 either.", "r²SCAN can give a metal moments that are too large, or that the real one lacks, and can choose the wrong order."], "caution": "Some of these results are doubtful; see the notes after them.", "structure": {"cell": {"a": 3.87, "c": 19.059}, "sites": [["Cu", "3a", 0, 0, 0], ["Mn", "3a", 0, 0, 0.4944], ["Se", "3a", 0, 0, 0.6248], ["S", "3a", 0, 0, 0.1199]], "relaxed_in": "r²SCAN", "before_relaxation": {"source": "a calculated one from the Alexandria database", "space_group": "R3m", "cell": {"a": 3.911, "c": 18.863}, "sites": [["Cu", "3a", 0, 0, 0], ["Mn", "3a", 0, 0, 0.4952], ["Se", "3a", 0, 0, 0.624], ["S", "3a", 0, 0, 0.1212]]}}, "values": {"formation_energy_eV_per_atom": -0.624, "energy_above_hull_meV_per_atom": 38, "cohesive_energy_eV_per_atom": 3.78, "band_gap_eV": 0.0, "states_at_fermi_level_per_eV_per_atom": 0.49, "unenhanced_sommerfeld_coefficient_mJ_per_K2_per_mol_of_atoms": 1.15, "density_g_per_cm3": 4.62, "volume_Å3_per_atom": 20.6, "magnetic_order": "antiferromagnetic", "kind_of_order_is_decided_in_this_method": true, "net_moment_μB_per_formula_unit": 0.0, "dimensions_of_bonding": 3, "is_polar": true, "nearest_neighbours_Å": {"Cu–S": 2.28, "Cu–Se": 2.37, "Mn–S": 2.37}, "neighbours": {"Cu": "1 S at 2.28 Å and 3 Se at 2.37 Å [CuSSe₃ tetrahedron]", "Mn": "3 S at 2.37 Å and 1 Se at 2.49 Å [MnS₃Se tetrahedron]", "Se": "3 Cu at 2.37 Å and 1 Mn at 2.49 Å", "S": "1 Cu at 2.28 Å and 3 Mn at 2.37 Å"}, "shortest_distances_of_other_pairs_Å": {"Cu–Mn": 3.8, "Cu–Cu": 3.87, "Mn–Mn": 3.87}, "lowest_mixture_of_other_formulas": [{"formula": "CuSe", "space_group": "P-3m1", "share_of_atoms": 0.5, "formation_energy_eV_per_atom": -0.203, "structure_is_from": "our own calculations"}, {"formula": "MnS", "space_group": "F-43m", "share_of_atoms": 0.5, "formation_energy_eV_per_atom": -1.12, "structure_is_from": "the Materials Project"}], "energy_above_that_mixture_meV_per_atom": 38}, "notes_on_the_results": {"notes": ["Through its 3 Se and 1 S, Cu shares corners with 6 Cu (Cu–Se–Cu 109°) and 6 Mn. Through its 1 Se and 3 S, Mn shares corners with 6 Cu and 6 Mn (Mn–S–Mn 110°).", "The formation energy is relative to fcc Cu, antiferromagnetic δ-Mn (lower in r²SCAN than its usual form), trigonal Se and orthorhombic S₈.", "The MnS in the mixture lies 45 meV per atom below its usual form, which is in space group Fm-3m (COD 9008675).", "In its magnetic order, a distortion strains the crystal by up to 0.6% and shifts atoms by up to 0.01 Å, which is averaged out in the structure that is given."]}, "run_times": {"relaxation_and_ground_state": ["The learned potential PET-OMat, first guess at the structure, which DFT may not use (4 atoms): 9 s on 4 vCPUs (AMD EPYC).", "r²SCAN single point, 10 runs (spin-polarised): from 5 s (4 atoms, 108 k-points) to 14 s (8 atoms, 100 k-points, light settings) on 4 vCPUs (AMD EPYC), summing to 1.7 min.", "r²SCAN single point, 7 runs (spin-polarised): from 8 s (8 atoms, 250 k-points, light settings) to 20 s (16 atoms, 128 k-points, light settings) on 16 vCPUs (AMD EPYC), summing to 1.7 min.", "r²SCAN relaxation (4 atoms, 500 k-points, spin-polarised, 6 steps): 20 s on 4 vCPUs (AMD EPYC).", "r²SCAN relaxation, 4 runs (spin-polarised): from 15 s (8 atoms, 240 k-points, 5 steps) to 26 s (8 atoms, 240 k-points, 6 steps) on 16 vCPUs (AMD EPYC), summing to 85 s.", "r²SCAN single point with band energies (8 atoms, 560 k-points, bands at 384 k-points, spin-polarised): 37 s on 16 vCPUs (AMD EPYC).", "Together these used 69 vCPU-minutes."]}}